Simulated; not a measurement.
{"material": "amorphous Si₀.₉Y₀.₁O₁.₆₇N₀.₁₉ on GaN", "family": "amorphous insulators on GaN and silicon carbide", "design": {"channel": "GaN", "host": "Si", "guest": "Y", "share": 0.1, "nitrogen": 0.1}, "what": "one cell of amorphous Si₀.₉Y₀.₁O₁.₆₇N₀.₁₉", "formula": "Y4N8O66Si36", "method": "Quenched from the melt with the learned potential PET-MAD, which also gave the vibrations, and relaxed with its cell in r²SCAN (our DFT code). The gap with vibrations is from one snapshot, so its difference from the gap at rest is noisy. A gap is at Γ. It passes over one filled level for every 20 anions, and up to as many empty ones that are spread over fewer than ten atoms. The optical permittivity is from r²SCAN in VASP.", "check_against_measurements": {"summary": "Barriers for holes were compared with 18 photoemission values from three groups, mostly of simple oxides on GaN. A change of insulator within one group's values was 0.63 eV off, against 1.03 eV for predicting no change, but among the metal oxides alone it was hardly better than predicting no change. Barriers for electrons failed the same check (1.6 eV off, no better than no change), and oxynitrides, the interface's own dipole and the other properties are unchecked.", "properties": {"barrier for holes": {"bar": "missed, with an error in a change of 0.63 eV, where 0.5 was allowed and predicting no change gives 1.03", "least_change_taken_as_resolved": "0.65 eV"}}, "failed": {"barrier for electrons": "an error in a change of 1.63 eV, against a bar of 0.50 and 1.60 for predicting no change"}}, "known_limit": "Against 12 measured cases on GaN and SiC, ten of this method's conduction edges were within about 0.8 eV, as often high as low. MgO's was about 3 eV too low, and that of an oxide of Al and Ti 1.5 eV too high. So a change in the barrier for electrons between insulators was no better than predicting none.", "caveats": ["By our own rule, a cell is partly crystallised if its cations' strongest Bragg peak is over half a perfect crystal's. Glassy ones have 0.15 to 0.4 of it, and some lie between.", "The hybrid's gaps of these glasses can miss those of real films by about 2 eV either way. Silica's is 9.9 eV against a measured 8.9 (Afanas'ev and Stesmans, 2000), and MgO's barriers on GaN are 2.3 eV for holes and 0.1 for electrons, against a measured 1.2 and 2.8 (Supardan and colleagues, 2019)."], "quench_ps": 13.8, "partly_crystallised": false, "density_g_cm3": 2.617, "optical_permittivity_zz": 2.471, "gap_ev": {"r2scan": 5.069, "hse06": 6.109, "dielectric_dependent_pbe0": 8.355, "dielectric_dependent_pbe0_with_vibrations": 8.0}, "cations": {"Si": {"anions_around": 4.028, "median_bond_angstrom": 1.632}, "Y": {"anions_around": 6.0, "median_bond_angstrom": 2.394}}, "largest_force_left_ev_angstrom": 0.053, "structure_from_learned_potential": {"lattice_angstrom": [[11.727, 0.0, 0.0], [0.0, 11.727, 0.0], [0.0, 0.0, 11.727]], "sites_fractional": [["Y", 0.571, 0.8925, 0.2851], ["Si", 0.5615, 0.7527, 0.9829], ["Si", 0.6931, 0.1467, 0.8198], ["Si", 0.0515, 0.4044, 0.2613], ["Si", 0.5195, 0.1092, 0.4843], ["O", 0.4565, 0.1285, 0.607], ["O", 0.9826, 0.5015, 0.3303], ["O", 0.2891, 0.7685, 0.9644], ["Si", 0.0671, 0.364, 0.792], ["O", 0.3065, 0.4808, 0.9694], ["O", 0.8892, 0.9015, 0.9921], ["O", 0.6908, 0.0186, 0.0905], ["Si", 0.6296, 0.5372, 0.1305], ["O", 0.7192, 0.8718, 0.7192], ["O", 0.3019, 0.6965, 0.1762], ["O", 0.1733, 0.4546, 0.2284], ["O", 0.3977, 0.7538, 0.6694], ["O", 0.2069, 0.7687, 0.3713], ["O", 0.2682, 0.2502, 0.2908], ["Si", 0.0126, 0.9222, 0.9196], ["O", 0.2078, 0.8201, 0.7582], ["Si", 0.9371, 0.2725, 0.4386], ["Si", 0.6941, 0.6148, 0.352], ["Si", 0.7588, 0.1029, 0.1789], ["O", 0.7446, 0.2289, 0.1299], ["O", 0.0927, 0.0059, 0.8419], ["Y", 0.3819, 0.3313, 0.6733], ["N", 0.0419, 0.8787, 0.2357], ["O", 0.7233, 0.5489, 0.2296], ["Si", 0.952, 0.4285, 0.0198], ["O", 0.8762, 0.8178, 0.5787], ["Si", 0.2652, 0.5148, 0.8448], ["Si", 0.8589, 0.129, 0.6268], ["O", 0.3733, 0.6084, 0.3648], ["O", 0.3949, 0.1952, 0.7976], ["O", 0.5406, 0.3951, 0.6165], ["N", 0.582, 0.0511, 0.7938], ["Si", 0.7611, 0.909, 0.0427], ["O", 0.3094, 0.3213, 0.5094], ["Si", 0.3256, 0.7308, 0.315], ["O", 0.9684, 0.5698, 0.5572], ["Si", 0.9002, 0.9197, 0.4898], ["O", 0.6377, 0.734, 0.3262], ["Si", 0.4491, 0.084, 0.7414], ["Si", 0.8424, 0.8033, 0.7109], ["N", 0.4806, 0.8194, 0.0795], ["O", 0.83, 0.6759, 0.7599], ["O", 0.6923, 0.0708, 0.2982], ["N", 0.0489, 0.9209, 0.4723], ["Si", 0.9443, 0.5959, 0.4226], ["Si", 0.163, 0.9982, 0.5236], ["O", 0.8837, 0.0445, 0.1943], ["O", 0.2665, 0.9103, 0.5581], ["O", 0.4206, 0.3982, 0.3269], ["O", 0.1744, 0.6182, 0.8451], ["O", 0.7604, 0.1915, 0.7049], ["Si", 0.1303, 0.9669, 0.1535], ["O", 0.545, 0.9829, 0.4455], ["O", 0.0688, 0.7894, 0.937], ["O", 0.378, 0.9655, 0.7469], ["O", 0.2582, 0.9118, 0.1375], ["O", 0.069, 0.9842, 0.0353], ["O", 0.8327, 0.2116, 0.3698], ["N", 0.6765, 0.8425, 0.9434], ["O", 0.6654, 0.2448, 0.9127], ["O", 0.8382, 0.3621, 0.9757], ["O", 0.7956, 0.8405, 0.1622], ["O", 0.1482, 0.0739, 0.6372], ["Si", 0.72, 0.3126, 0.0211], ["Si", 0.8986, 0.9096, 0.235], ["Si", 0.0672, 0.0957, 0.7443], ["N", 0.8165, 0.0379, 0.5198], ["O", 0.9637, 0.4137, 0.7122], ["O", 0.3776, 0.5436, 0.7624], ["O", 0.7681, 0.0397, 0.8733], ["O", 0.6366, 0.4149, 0.065], ["O", 0.5089, 0.5413, 0.2058], ["Si", 0.3593, 0.2869, 0.3887], ["Si", 0.6177, 0.5019, 0.5836], ["Si", 0.4664, 0.6552, 0.7385], ["Y", 0.3181, 0.5019, 0.148], ["O", 0.1353, 0.0917, 0.2136], ["O", 0.5085, 0.706, 0.8609], ["O", 0.5683, 0.611, 0.6584], ["O", 0.0478, 0.398, 0.9236], ["N", 0.0517, 0.2797, 0.3477], ["O", 0.8504, 0.8898, 0.363], ["O", 0.9545, 0.2055, 0.5593], ["O", 0.201, 0.4127, 0.7682], ["O", 0.9851, 0.3748, 0.1427], ["O", 0.9337, 0.8581, 0.8012], ["Si", 0.7429, 0.119, 0.4215], ["Si", 0.3388, 0.8083, 0.0881], ["Si", 0.0805, 0.8202, 0.366], ["Si", 0.3138, 0.8639, 0.6801], ["O", 0.9295, 0.5619, 0.0217], ["O", 0.8096, 0.6177, 0.4213], ["O", 0.9372, 0.0614, 0.7141], ["O", 0.1917, 0.0926, 0.4268], ["N", 0.5978, 0.5323, 0.4334], ["O", 0.4477, 0.1819, 0.3915], ["O", 0.642, 0.1792, 0.4907], ["Si", 0.6748, 0.9409, 0.828], ["Si", 0.4811, 0.521, 0.3486], ["O", 0.885, 0.3877, 0.491], ["O", 0.4085, 0.834, 0.3184], ["Si", 0.1564, 0.1751, 0.3207], ["Y", 0.8809, 0.7047, 0.9291], ["Si", 0.8884, 0.4663, 0.6056], ["Si", 0.1871, 0.7519, 0.8752], ["O", 0.0016, 0.7122, 0.3854], ["O", 0.0779, 0.2281, 0.7795], ["O", 0.7524, 0.4888, 0.6231], ["O", 0.6312, 0.639, 0.0366]]}, "structure_after_r2scan": {"lattice_angstrom": [[11.745, 0.165, -0.093], [0.165, 11.743, -0.056], [-0.093, -0.056, 11.665]], "sites_fractional": [["Y", 0.5706, 0.8897, 0.285], ["Si", 0.5603, 0.7539, 0.9828], ["Si", 0.6949, 0.1449, 0.8176], ["Si", 0.0536, 0.4056, 0.2652], ["Si", 0.5216, 0.1118, 0.482], ["O", 0.4566, 0.1296, 0.6038], ["O", 0.9844, 0.5045, 0.3338], ["O", 0.2899, 0.7629, 0.9635], ["Si", 0.0694, 0.3622, 0.7952], ["O", 0.3039, 0.4838, 0.9688], ["O", 0.8869, 0.8928, 0.9979], ["O", 0.69, 0.0242, 0.0832], ["Si", 0.6304, 0.5377, 0.1306], ["O", 0.7176, 0.8688, 0.7154], ["O", 0.3063, 0.6965, 0.176], ["O", 0.1742, 0.4547, 0.2322], ["O", 0.3965, 0.7502, 0.6691], ["O", 0.2085, 0.7688, 0.3693], ["O", 0.2652, 0.2472, 0.2891], ["Si", 0.0073, 0.9222, 0.9207], ["O", 0.2101, 0.8252, 0.7588], ["Si", 0.9361, 0.2744, 0.4385], ["Si", 0.6944, 0.6108, 0.3542], ["Si", 0.7561, 0.1048, 0.176], ["O", 0.7459, 0.2316, 0.1289], ["O", 0.0903, 0.0035, 0.8465], ["Y", 0.384, 0.3317, 0.6706], ["N", 0.0376, 0.8733, 0.234], ["O", 0.7247, 0.544, 0.2315], ["Si", 0.9534, 0.4263, 0.0219], ["O", 0.8829, 0.8229, 0.5796], ["Si", 0.2635, 0.5154, 0.8422], ["Si", 0.8597, 0.1318, 0.6257], ["O", 0.3786, 0.611, 0.3669], ["O", 0.392, 0.1957, 0.7944], ["O", 0.5425, 0.3911, 0.6149], ["N", 0.5836, 0.0535, 0.7904], ["Si", 0.7568, 0.9083, 0.0414], ["O", 0.3088, 0.3262, 0.5057], ["Si", 0.329, 0.7328, 0.3155], ["O", 0.9681, 0.5694, 0.5623], ["Si", 0.9026, 0.9231, 0.4896], ["O", 0.6316, 0.7279, 0.3259], ["Si", 0.449, 0.0844, 0.7383], ["Si", 0.8446, 0.8054, 0.7093], ["N", 0.4784, 0.822, 0.0789], ["O", 0.8401, 0.6773, 0.7561], ["O", 0.6899, 0.0763, 0.2947], ["N", 0.0503, 0.9247, 0.4707], ["Si", 0.9455, 0.5986, 0.4273], ["Si", 0.1643, 0.9989, 0.5248], ["O", 0.8802, 0.0425, 0.1955], ["O", 0.2682, 0.9081, 0.5564], ["O", 0.4176, 0.3991, 0.3235], ["O", 0.1727, 0.6211, 0.8368], ["O", 0.7608, 0.1925, 0.7052], ["Si", 0.1233, 0.9642, 0.155], ["O", 0.551, 0.9852, 0.4439], ["O", 0.07, 0.7904, 0.9363], ["O", 0.3827, 0.965, 0.7439], ["O", 0.2513, 0.9087, 0.1349], ["O", 0.0574, 0.9874, 0.0384], ["O", 0.831, 0.2148, 0.3694], ["N", 0.672, 0.8432, 0.9406], ["O", 0.6686, 0.2451, 0.9102], ["O", 0.8423, 0.3589, 0.9757], ["O", 0.7856, 0.8435, 0.1652], ["O", 0.1504, 0.0707, 0.6424], ["Si", 0.7233, 0.314, 0.0184], ["Si", 0.8941, 0.9077, 0.2345], ["Si", 0.0684, 0.0939, 0.7483], ["N", 0.8171, 0.0415, 0.5176], ["O", 0.9646, 0.4119, 0.7147], ["O", 0.3761, 0.5413, 0.7618], ["O", 0.7704, 0.0353, 0.87], ["O", 0.6392, 0.4185, 0.0586], ["O", 0.5097, 0.5373, 0.2044], ["Si", 0.3577, 0.289, 0.3847], ["Si", 0.6183, 0.4968, 0.5841], ["Si", 0.4645, 0.6504, 0.7395], ["Y", 0.3155, 0.5013, 0.1485], ["O", 0.1307, 0.0866, 0.2202], ["O", 0.5072, 0.7014, 0.8624], ["O", 0.5662, 0.605, 0.6601], ["O", 0.0513, 0.398, 0.9274], ["N", 0.0518, 0.281, 0.3509], ["O", 0.8505, 0.8887, 0.3636], ["O", 0.9534, 0.2073, 0.5597], ["O", 0.2001, 0.4112, 0.7686], ["O", 0.9872, 0.3742, 0.1458], ["O", 0.9296, 0.864, 0.8033], ["Si", 0.7422, 0.1236, 0.4186], ["Si", 0.3377, 0.8072, 0.0878], ["Si", 0.0804, 0.8189, 0.3666], ["Si", 0.3153, 0.8638, 0.6802], ["O", 0.9272, 0.5599, 0.0248], ["O", 0.8104, 0.6226, 0.4231], ["O", 0.9398, 0.0626, 0.7121], ["O", 0.1941, 0.095, 0.4322], ["N", 0.6015, 0.5263, 0.4332], ["O", 0.4481, 0.1835, 0.3878], ["O", 0.6409, 0.1831, 0.4893], ["Si", 0.6742, 0.9399, 0.8249], ["Si", 0.4834, 0.5182, 0.3473], ["O", 0.8844, 0.3912, 0.4901], ["O", 0.4075, 0.8374, 0.3185], ["Si", 0.1561, 0.1742, 0.3237], ["Y", 0.8862, 0.7019, 0.9282], ["Si", 0.889, 0.4672, 0.6077], ["Si", 0.1875, 0.7535, 0.8723], ["O", 0.005, 0.7128, 0.3943], ["O", 0.0794, 0.2259, 0.7853], ["O", 0.7528, 0.4872, 0.6272], ["O", 0.632, 0.6425, 0.0412]]}, "run_times": ["r²SCAN and HSE06 on the channel's crystal in our DFT code (4 atoms): 11 s on 16 vCPUs (Intel Xeon).", "melt, quench and vibrations of the glass with PET-MAD, 6 runs (114 atoms): 2,465 to 4,131 s each on 4 vCPUs (AMD EPYC).", "r²SCAN relaxation of the glass in our DFT code, 6 runs (114 atoms): 252 to 622 s each on 16 vCPUs (Intel Xeon).", "levels of the glass in our DFT code, once with HSE06 and twice with dielectric-dependent PBE0, 6 runs (114 atoms): 255 to 846 s each on 16 vCPUs (Intel Xeon).", "melt and quench of the insulator on the channel with PET-MAD, 10 runs (297 atoms): 1,230 to 1,761 s each on 16 vCPUs (AMD EPYC).", "r²SCAN relaxation of the stack in our DFT code, 10 runs (387 atoms): 544 to 1,233 s each on 16 vCPUs (Intel Xeon)."]}